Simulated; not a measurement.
{"formula": "AsPO4", "space_group": "Pnma", "property": "shifts of the vibrations at Γ with pressure", "method": {"name": "harmonic modes at Γ, from force constants by displacements in r²SCAN+rVV10, in cells with 2% less and more volume, with the shape and atoms relaxed", "program": "Our DFT code, with our own scripts for the modes and their slopes", "known_error": "In our tests on 14 insulators without moments, half of 62 measured slopes, all under 10 cm⁻¹ per GPa, were met within 0.4, and nine in ten within 1.1."}, "notes": ["A Grüneisen parameter is −d ln ν/d ln V, and a slope is that times the frequency over the bulk modulus, both at zero pressure and 0 K.", "In our tests, two codes' Grüneisen parameters differed by up to 0.15 for lines above 170 cm⁻¹, and mostly by up to 0.4 for those from 90 to 150, and none under 90 was compared. For a line near 90 cm⁻¹ that pressure softens fast, they were −5.9 and −4.4.", "Polar modes are taken at their transverse frequencies.", "The remaining notes are on the crystal's structure and ground state.", "The gap in r²SCAN+rVV10 is typically 20 to 30% too narrow, by our tests."], "values": {"highest_mode_slope_cm-1_per_GPa": 0.5, "highest_mode_gruneisen_parameter": 0.01, "least_gruneisen_parameter_of_modes_from_50_cm-1": -0.2, "modes": [{"frequency_cm-1": 61, "symmetry": "B3g", "allowed_in": "Raman", "gruneisen_parameter": 4.5, "slope_cm-1_per_GPa": 8.4, "kinetic_energy_and_motion": "As 61%, O 25%"}, {"frequency_cm-1": 67, "symmetry": "Au", "allowed_in": "neither Raman nor infrared", "gruneisen_parameter": 2.5, "slope_cm-1_per_GPa": 4.9, "kinetic_energy_and_motion": "As 64%, O 26%"}, {"frequency_cm-1": 68, "symmetry": "B1g", "allowed_in": "Raman", "gruneisen_parameter": 3.3, "slope_cm-1_per_GPa": 6.9, "kinetic_energy_and_motion": "As 53%, O 39%"}, {"frequency_cm-1": 72, "symmetry": "Ag", "allowed_in": "Raman", "gruneisen_parameter": 2.8, "slope_cm-1_per_GPa": 6.1, "kinetic_energy_and_motion": "As 61%, O 26%"}, {"frequency_cm-1": 108, "symmetry": "B2u", "allowed_in": "infrared", "gruneisen_parameter": 4.1, "slope_cm-1_per_GPa": 13.3, "kinetic_energy_and_motion": "O 89%; turns PO₄ groups"}, {"frequency_cm-1": 115, "symmetry": "Ag", "allowed_in": "Raman", "gruneisen_parameter": 1.5, "slope_cm-1_per_GPa": 5.1, "kinetic_energy_and_motion": "As 61%, O 33%"}, {"frequency_cm-1": 119, "symmetry": "B2g", "allowed_in": "Raman", "gruneisen_parameter": 2.1, "slope_cm-1_per_GPa": 7.7, "kinetic_energy_and_motion": "As 57%, O 32%"}, {"frequency_cm-1": 133, "symmetry": "Au", "allowed_in": "neither Raman nor infrared", "gruneisen_parameter": 3.0, "slope_cm-1_per_GPa": 12.0, "kinetic_energy_and_motion": "O 100%; turns PO₄ groups"}, {"frequency_cm-1": 136, "symmetry": "B1u", "allowed_in": "infrared", "gruneisen_parameter": 0.4, "slope_cm-1_per_GPa": 1.5, "kinetic_energy_and_motion": "O 72%, As 20%; turns PO₄ groups"}, {"frequency_cm-1": 145, "symmetry": "B3g", "allowed_in": "Raman", "gruneisen_parameter": 2.5, "slope_cm-1_per_GPa": 10.9, "kinetic_energy_and_motion": "O 99%; turns PO₄ groups"}, {"frequency_cm-1": 147, "symmetry": "B3u", "allowed_in": "infrared", "gruneisen_parameter": -0.2, "slope_cm-1_per_GPa": -1.0, "kinetic_energy_and_motion": "As 58%, O 41%"}, {"frequency_cm-1": 152, "symmetry": "B1g", "allowed_in": "Raman", "gruneisen_parameter": 0.9, "slope_cm-1_per_GPa": 4.1, "kinetic_energy_and_motion": "O 82%, As 18%; turns PO₄ groups"}, {"frequency_cm-1": 164, "symmetry": "B2g", "allowed_in": "Raman", "gruneisen_parameter": 0.5, "slope_cm-1_per_GPa": 2.7, "kinetic_energy_and_motion": "As 61%, O 34%"}, {"frequency_cm-1": 165, "symmetry": "B1u", "allowed_in": "infrared", "gruneisen_parameter": 1.0, "slope_cm-1_per_GPa": 5.0, "kinetic_energy_and_motion": "As 67%, O 25%"}, {"frequency_cm-1": 167, "symmetry": "Ag", "allowed_in": "Raman", "gruneisen_parameter": 1.3, "slope_cm-1_per_GPa": 6.6, "kinetic_energy_and_motion": "O 70%, P 21%; shifts PO₄ groups"}, {"frequency_cm-1": 197, "symmetry": "B3u", "allowed_in": "infrared", "gruneisen_parameter": 0.51, "slope_cm-1_per_GPa": 3.0, "kinetic_energy_and_motion": "O 69%, P 22%; shifts PO₄ groups"}, {"frequency_cm-1": 210, "symmetry": "B3g", "allowed_in": "Raman", "gruneisen_parameter": 1.35, "slope_cm-1_per_GPa": 8.5, "kinetic_energy_and_motion": "O 86%; turns PO₄ groups"}, {"frequency_cm-1": 211, "symmetry": "Au", "allowed_in": "neither Raman nor infrared", "gruneisen_parameter": 0.44, "slope_cm-1_per_GPa": 2.8, "kinetic_energy_and_motion": "O 78%; shifts PO₄ groups"}, {"frequency_cm-1": 225, "symmetry": "B2g", "allowed_in": "Raman", "gruneisen_parameter": 0.87, "slope_cm-1_per_GPa": 5.9, "kinetic_energy_and_motion": "O 72%, P 23%; shifts PO₄ groups"}, {"frequency_cm-1": 232, "symmetry": "B2u", "allowed_in": "infrared", "gruneisen_parameter": 1.28, "slope_cm-1_per_GPa": 8.9, "kinetic_energy_and_motion": "O 74%, As 24%"}, {"frequency_cm-1": 243, "symmetry": "B3u", "allowed_in": "infrared", "gruneisen_parameter": 0.03, "slope_cm-1_per_GPa": 0.2, "kinetic_energy_and_motion": "O 45%, As 43%"}, {"frequency_cm-1": 253, "symmetry": "B2g", "allowed_in": "Raman", "gruneisen_parameter": 0.05, "slope_cm-1_per_GPa": 0.4, "kinetic_energy_and_motion": "O 52%, As 29%, P 19%"}, {"frequency_cm-1": 257, "symmetry": "B1g", "allowed_in": "Raman", "gruneisen_parameter": 1.07, "slope_cm-1_per_GPa": 8.2, "kinetic_energy_and_motion": "O 76%, P 20%; shifts PO₄ groups"}, {"frequency_cm-1": 273, "symmetry": "B1u", "allowed_in": "infrared", "gruneisen_parameter": -0.13, "slope_cm-1_per_GPa": -1.0, "kinetic_energy_and_motion": "O 43%, As 30%, P 26%; shifts PO₄ groups"}, {"frequency_cm-1": 280, "symmetry": "Ag", "allowed_in": "Raman", "gruneisen_parameter": 0.18, "slope_cm-1_per_GPa": 1.5, "kinetic_energy_and_motion": "O 52%, As 29%, P 19%"}, {"frequency_cm-1": 284, "symmetry": "B2u", "allowed_in": "infrared", "gruneisen_parameter": 1.04, "slope_cm-1_per_GPa": 8.9, "kinetic_energy_and_motion": "O 89%"}, {"frequency_cm-1": 305, "symmetry": "B1g", "allowed_in": "Raman", "gruneisen_parameter": 0.76, "slope_cm-1_per_GPa": 7.0, "kinetic_energy_and_motion": "O 87%"}, {"frequency_cm-1": 309, "symmetry": "B3g", "allowed_in": "Raman", "gruneisen_parameter": 0.51, "slope_cm-1_per_GPa": 4.8, "kinetic_energy_and_motion": "O 75%, As 19%"}, {"frequency_cm-1": 331, "symmetry": "Au", "allowed_in": "neither Raman nor infrared", "gruneisen_parameter": 0.78, "slope_cm-1_per_GPa": 7.8, "kinetic_energy_and_motion": "O 87%"}, {"frequency_cm-1": 377, "symmetry": "B1u", "allowed_in": "infrared", "gruneisen_parameter": 0.56, "slope_cm-1_per_GPa": 6.4, "kinetic_energy_and_motion": "O 83%; bends PO₄ groups"}, {"frequency_cm-1": 386, "symmetry": "Ag", "allowed_in": "Raman", "gruneisen_parameter": 0.29, "slope_cm-1_per_GPa": 3.4, "kinetic_energy_and_motion": "O 81%; bends PO₄ groups"}, {"frequency_cm-1": 405, "symmetry": "B3u", "allowed_in": "infrared", "gruneisen_parameter": -0.08, "slope_cm-1_per_GPa": -0.9, "kinetic_energy_and_motion": "O 56%, As 24%, P 20%"}, {"frequency_cm-1": 418, "symmetry": "B2g", "allowed_in": "Raman", "gruneisen_parameter": 0.19, "slope_cm-1_per_GPa": 2.4, "kinetic_energy_and_motion": "O 80%; bends PO₄ groups"}, {"frequency_cm-1": 440, "symmetry": "Ag", "allowed_in": "Raman", "gruneisen_parameter": -0.14, "slope_cm-1_per_GPa": -1.9, "kinetic_energy_and_motion": "O 64%, As 18%, P 18%"}, {"frequency_cm-1": 441, "symmetry": "Au", "allowed_in": "neither Raman nor infrared", "gruneisen_parameter": 0.32, "slope_cm-1_per_GPa": 4.3, "kinetic_energy_and_motion": "O 85%; bends PO₄ groups"}, {"frequency_cm-1": 442, "symmetry": "B3u", "allowed_in": "infrared", "gruneisen_parameter": 0.33, "slope_cm-1_per_GPa": 4.4, "kinetic_energy_and_motion": "O 78%, P 16%; bends PO₄ groups"}, {"frequency_cm-1": 442, "symmetry": "B1u", "allowed_in": "infrared", "gruneisen_parameter": -0.16, "slope_cm-1_per_GPa": -2.2, "kinetic_energy_and_motion": "O 69%, P 18%; bends PO₄ groups"}, {"frequency_cm-1": 452, "symmetry": "B2g", "allowed_in": "Raman", "gruneisen_parameter": 0.1, "slope_cm-1_per_GPa": 1.4, "kinetic_energy_and_motion": "O 59%, As 25%, P 17%"}, {"frequency_cm-1": 458, "symmetry": "B1g", "allowed_in": "Raman", "gruneisen_parameter": 0.69, "slope_cm-1_per_GPa": 9.5, "kinetic_energy_and_motion": "O 88%; bends PO₄ groups"}, {"frequency_cm-1": 461, "symmetry": "B2u", "allowed_in": "infrared", "gruneisen_parameter": 0.3, "slope_cm-1_per_GPa": 4.1, "kinetic_energy_and_motion": "O 85%; bends PO₄ groups"}, {"frequency_cm-1": 477, "symmetry": "B3g", "allowed_in": "Raman", "gruneisen_parameter": 0.56, "slope_cm-1_per_GPa": 8.1, "kinetic_energy_and_motion": "O 89%; bends PO₄ groups"}, {"frequency_cm-1": 562, "symmetry": "B3u", "allowed_in": "infrared", "gruneisen_parameter": 0.14, "slope_cm-1_per_GPa": 2.4, "kinetic_energy_and_motion": "O 78%, P 17%; bends PO₄ groups"}, {"frequency_cm-1": 562, "symmetry": "B2g", "allowed_in": "Raman", "gruneisen_parameter": 0.19, "slope_cm-1_per_GPa": 3.2, "kinetic_energy_and_motion": "O 78%, P 18%; bends PO₄ groups"}, {"frequency_cm-1": 574, "symmetry": "Au", "allowed_in": "neither Raman nor infrared", "gruneisen_parameter": -0.01, "slope_cm-1_per_GPa": -0.1, "kinetic_energy_and_motion": "O 62%, P 26%; bends PO₄ groups"}, {"frequency_cm-1": 575, "symmetry": "B1u", "allowed_in": "infrared", "gruneisen_parameter": 0.14, "slope_cm-1_per_GPa": 2.5, "kinetic_energy_and_motion": "O 76%; bends PO₄ groups"}, {"frequency_cm-1": 580, "symmetry": "B2u", "allowed_in": "infrared", "gruneisen_parameter": 0.06, "slope_cm-1_per_GPa": 1.1, "kinetic_energy_and_motion": "O 63%, P 25%; bends PO₄ groups"}, {"frequency_cm-1": 580, "symmetry": "Ag", "allowed_in": "Raman", "gruneisen_parameter": 0.1, "slope_cm-1_per_GPa": 1.7, "kinetic_energy_and_motion": "O 78%; bends PO₄ groups"}, {"frequency_cm-1": 583, "symmetry": "B3g", "allowed_in": "Raman", "gruneisen_parameter": 0.1, "slope_cm-1_per_GPa": 1.8, "kinetic_energy_and_motion": "O 66%, P 24%; bends PO₄ groups"}, {"frequency_cm-1": 600, "symmetry": "B1g", "allowed_in": "Raman", "gruneisen_parameter": 0.14, "slope_cm-1_per_GPa": 2.6, "kinetic_energy_and_motion": "O 66%, P 23%; bends PO₄ groups"}, {"frequency_cm-1": 671, "symmetry": "Ag", "allowed_in": "Raman", "gruneisen_parameter": 0.22, "slope_cm-1_per_GPa": 4.5, "kinetic_energy_and_motion": "O 71%, P 22%; bends PO₄ groups"}, {"frequency_cm-1": 693, "symmetry": "B3u", "allowed_in": "infrared", "gruneisen_parameter": 0.15, "slope_cm-1_per_GPa": 3.2, "kinetic_energy_and_motion": "O 66%, P 23%; bends PO₄ groups"}, {"frequency_cm-1": 695, "symmetry": "B1u", "allowed_in": "infrared", "gruneisen_parameter": 0.29, "slope_cm-1_per_GPa": 6.0, "kinetic_energy_and_motion": "O 74%, P 19%; bends PO₄ groups"}, {"frequency_cm-1": 730, "symmetry": "B2g", "allowed_in": "Raman", "gruneisen_parameter": 0.23, "slope_cm-1_per_GPa": 5.2, "kinetic_energy_and_motion": "O 70%, P 19%; bends PO₄ groups"}, {"frequency_cm-1": 898, "symmetry": "B1u", "allowed_in": "infrared", "gruneisen_parameter": 0.2, "slope_cm-1_per_GPa": 5.4, "kinetic_energy_and_motion": "O 65%, P 35%; stretches P–O antisymmetrically"}, {"frequency_cm-1": 898, "symmetry": "Ag", "allowed_in": "Raman", "gruneisen_parameter": 0.21, "slope_cm-1_per_GPa": 5.7, "kinetic_energy_and_motion": "O 67%, P 33%; stretches P–O antisymmetrically"}, {"frequency_cm-1": 904, "symmetry": "B2u", "allowed_in": "infrared", "gruneisen_parameter": 0.16, "slope_cm-1_per_GPa": 4.3, "kinetic_energy_and_motion": "O 62%, P 38%; stretches P–O antisymmetrically"}, {"frequency_cm-1": 905, "symmetry": "Au", "allowed_in": "neither Raman nor infrared", "gruneisen_parameter": 0.17, "slope_cm-1_per_GPa": 4.7, "kinetic_energy_and_motion": "O 63%, P 37%; stretches P–O antisymmetrically"}, {"frequency_cm-1": 907, "symmetry": "B1g", "allowed_in": "Raman", "gruneisen_parameter": 0.19, "slope_cm-1_per_GPa": 5.3, "kinetic_energy_and_motion": "O 62%, P 38%; stretches P–O antisymmetrically"}, {"frequency_cm-1": 913, "symmetry": "B3g", "allowed_in": "Raman", "gruneisen_parameter": 0.22, "slope_cm-1_per_GPa": 5.9, "kinetic_energy_and_motion": "O 60%, P 40%; stretches P–O antisymmetrically"}, {"frequency_cm-1": 956, "symmetry": "B3u", "allowed_in": "infrared", "gruneisen_parameter": 0.0, "slope_cm-1_per_GPa": 0.1, "kinetic_energy_and_motion": "O 93%; stretches P–O"}, {"frequency_cm-1": 968, "symmetry": "B2g", "allowed_in": "Raman", "gruneisen_parameter": 0.1, "slope_cm-1_per_GPa": 3.0, "kinetic_energy_and_motion": "O 90%; stretches P–O"}, {"frequency_cm-1": 1009, "symmetry": "Ag", "allowed_in": "Raman", "gruneisen_parameter": 0.01, "slope_cm-1_per_GPa": 0.3, "kinetic_energy_and_motion": "O 98%; stretches P–O symmetrically"}, {"frequency_cm-1": 1012, "symmetry": "B1u", "allowed_in": "infrared", "gruneisen_parameter": -0.01, "slope_cm-1_per_GPa": -0.2, "kinetic_energy_and_motion": "O 98%; stretches P–O symmetrically"}, {"frequency_cm-1": 1038, "symmetry": "B2g", "allowed_in": "Raman", "gruneisen_parameter": 0.02, "slope_cm-1_per_GPa": 0.6, "kinetic_energy_and_motion": "O 77%, P 22%; stretches P–O antisymmetrically"}, {"frequency_cm-1": 1042, "symmetry": "B3u", "allowed_in": "infrared", "gruneisen_parameter": 0.02, "slope_cm-1_per_GPa": 0.7, "kinetic_energy_and_motion": "O 75%, P 24%; stretches P–O antisymmetrically"}, {"frequency_cm-1": 1195, "symmetry": "B3u", "allowed_in": "infrared", "gruneisen_parameter": 0.02, "slope_cm-1_per_GPa": 0.9, "kinetic_energy_and_motion": "O 61%, P 39%; stretches P–O antisymmetrically"}, {"frequency_cm-1": 1203, "symmetry": "Ag", "allowed_in": "Raman", "gruneisen_parameter": -0.01, "slope_cm-1_per_GPa": -0.3, "kinetic_energy_and_motion": "O 58%, P 41%; stretches P–O antisymmetrically"}, {"frequency_cm-1": 1222, "symmetry": "B2g", "allowed_in": "Raman", "gruneisen_parameter": -0.05, "slope_cm-1_per_GPa": -1.8, "kinetic_energy_and_motion": "O 56%, P 44%; stretches P–O antisymmetrically"}, {"frequency_cm-1": 1261, "symmetry": "B1u", "allowed_in": "infrared", "gruneisen_parameter": 0.01, "slope_cm-1_per_GPa": 0.5, "kinetic_energy_and_motion": "O 57%, P 43%; stretches P–O antisymmetrically"}], "bulk_modulus_GPa": 33, "percent_change_of_axes_for_1_percent_of_volume": {"a": 0.47, "b": -0.04, "c": 0.56}}, "structure": {"cell": {"a": 8.301, "b": 5.04, "c": 7.108}, "sites": [["As", "4c", 0.2494, 0.25, 0.1998], ["P", "4c", 0.0782, 0.25, 0.819], ["O", "4c", 0.2333, 0.25, 0.9457], ["O", "4c", 0.4208, 0.25, 0.5827], ["O", "8d", 0.0971, 0.0043, 0.6863]], "relaxed_in": "r²SCAN+rVV10", "starting_structure": "a measured one from the Crystallography Open Database"}, "ground_state": {"method": "r²SCAN+rVV10", "program": "our DFT code", "energy_above_hull_meV_per_atom": 0, "magnetic_order": "none"}, "notes_on_the_results": {"notes": ["A separate calculation of its harmonic spectrum, by frozen waves, found no imaginary mode at its own wavevectors.", "The remaining notes are on the crystal's structure and ground state.", "An estimate puts this formula's other structure higher. It rests on a stored DFT result in VASP's r²SCAN+D4, shifted by a fit to the scale of our DFT code's r²SCAN+rVV10. Only the shift depends on a structure that a learned potential relaxed."]}, "run_times": {"this_property": ["Our DFT code, r²SCAN+rVV10 relaxation in a fixed cell, 6 runs (24 atoms, 144 k-points): from 11 s (1 step) to 27 s (6 steps) on 16 vCPUs (AMD EPYC), summing to 1.9 min.", "Our DFT code, r²SCAN+rVV10 finite-difference Γ-point phonons with their ground state, 3 runs (24 atoms, 36 k-points): 77 to 80 s each on 16 vCPUs (AMD EPYC), summing to 3.9 min.", "Together these used 94 vCPU-minutes."]}}